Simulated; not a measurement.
{"formula": "LaAl2", "space_group": "P6/mmm", "property": "Bader charges", "method": {"name": "r²SCAN, with Bader's analysis of the density", "program": "our DFT code", "known_error": "In our tests on over 100 crystals, our DFT code's and VASP's mean charges of an element differed by 0.01 e in the median, and by about 0.3 e at most, in perchlorates, where our DFT code's match a calculation with all the electrons."}, "notes": ["A Bader charge is not an oxidation state: in a salt it's usually smaller, and in an alloy it also counts how the atoms share the space.", "Our own script averages the atoms' charges, and gives any maximum of the density on a bond between two like atoms of a non-metal or metalloid to those atoms.", "Electrons between the atoms, as in an electride, count as an atom's unless the density has a maximum there."], "values": {"mean_charges_e": {"La": 1.39, "Al": -0.7}, "mean_basin_volumes_Å3": {"La": 25.2, "Al": 26.0}}, "structure": {"cell": {"a": 4.465, "c": 4.471}, "sites": [["La", "1a", 0, 0, 0], ["Al", "2d", "1/3", "2/3", 0.5]], "relaxed_in": "r²SCAN", "starting_structure": "a calculated one from the Alexandria database"}, "ground_state": {"method": "r²SCAN", "program": "our DFT code", "energy_above_hull_meV_per_atom": 27, "magnetic_order": "none"}, "notes_on_the_results": {"notes": ["The remaining notes are on the crystal's structure and ground state.", "The crystal lies 27 meV per atom above another structure of this formula, one from the Materials Project in space group Fd-3m."]}, "run_times": {"this_property": ["Our DFT code, r²SCAN single point with Bader charges (3 atoms, 15×15×15 k-mesh): 16 s on 4 vCPUs (Intel Xeon)."]}}